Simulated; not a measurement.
{"formula": "SrSb2F12", "space_group": "P-1", "property": "point defect", "of": {"defect": "interstitial H"}, "method": {"name": "HSE06 supercell at one k-point, with the atoms held where r²SCAN+rVV10 left them after a search in PBEsol, and corrected for its size", "program": "VASP 6.6.1, with our DFT code for the band gap and the permittivities, and pydefect 0.10.1 for the correction", "known_error": "Hydrogen's levels were 0.09 eV from measured ones on average in eight semiconductors, though in wide gaps it came out deep where a shallow state is also seen."}, "notes": ["Charges from +1 to −3 were calculated, in a supercell of 60 atoms whose images lie 9.6 Å apart. There, at one mean-value k-point, away from Γ, VASP relaxed 17 defect structures with PBEsol, and then, with r²SCAN+rVV10, the best at each charge that the defect held. A relaxation stops, often at its first step in the second functional, once it is predicted to gain under 4 meV more in the first or 8 meV in the second, and that gain is counted. One that runs out of steps may have up to 50 meV left. The size correction (after Kumagai and Oba) uses a static permittivity of 5.1 to 7.5 by axis.", "VASP then ran HSE06 on six of the defect's structures and on the perfect cell, with the atoms held. Those are the states that were stable in r²SCAN or might become so, and the hybrid hasn't tested any other charge. The valence-band top is the perfect cell's highest level, moved by r²SCAN's step from its k-point to the true top, and the gap of 7.2 eV is HSE06's by our DFT code. These values leave out spin–orbit coupling, which hardly changes the ground state's gap.", "The study in r²SCAN has these doubts. A charge more negative than −1 would be unusual for this defect, and isn't counted. Its last electrons may be trapped on the host's atoms beside it. Whether a charge more negative than −1 is stable isn't known, since that turns on an energy that this method can't give. The hybrid ran only on its structures, so a level beside a charge of −3 isn't settled here either.", "Only its likeliest places were calculated, so a lower one may have been missed. Only the nearest neighbours are listed, so longer bonds may be left out.", "The remaining notes are on the crystal's structure and ground state.", "The gap of a halide in r²SCAN+rVV10 is typically 25 to 35% too narrow, by our tests."], "caution": "Some of these results are doubtful; see the notes after them.", "values": {"host_band_gap_eV": 7.24, "stable_charges": [1, -1], "further_charges_may_be_stable": true, "transition_levels": [{"charges": "+1/-1", "above_valence_band_eV": 5.18, "below_conduction_band_eV": 2.06}]}, "structure": {"cell": {"a": 4.785, "b": 4.815, "c": 8.762, "alpha": 100.92, "beta": 91.37, "gamma": 97.77}, "sites": [["Sr", "1a", 0, 0, 0], ["Sb", "2i", 0.4113, 0.3062, 0.7246], ["F", "2i", 0.1704, 0.9541, 0.717], ["F", "2i", 0.1295, 0.4531, 0.8615], ["F", "2i", 0.2404, 0.4049, 0.555], ["F", "2i", 0.3559, 0.3358, 0.2115], ["F", "2i", 0.3041, 0.8594, 0.3832], ["F", "2i", 0.4425, 0.7946, 0.0872]], "relaxed_in": "r²SCAN+rVV10", "starting_structure": "a guess, made by putting other elements into another crystal's structure, and relaxing or resizing it with learned potentials"}, "ground_state": {"method": "r²SCAN+rVV10", "program": "our DFT code", "energy_above_hull_meV_per_atom": 0, "magnetic_order": "none"}, "notes_on_the_results": {"notes": ["As the Fermi level rises through the gap, the defect's charge seems to go from +1 to −1, then −3. (+1/−1) lies 5.18 eV above the valence-band top and 2.06 eV below the conduction-band bottom. It takes more than one electron at once (negative U), and there the charge 0 lies 0.13 eV higher. (−1/−3) isn't settled, and came out 6.57 eV above the valence-band top and 0.67 eV below the conduction-band bottom. It takes more than one electron at once (negative U), and there the charge −2 lies 0.86 eV higher.", "Counting from the valence-band top, the study from r²SCAN+rVV10's energies, in the same gap, has (+1/−1) at 5.15 eV; (−1/−3) at 6.49 eV. Not all of that study's levels are settled.", "At a charge of +1, it has 2 F at 1.17 Å. At a charge of −1, it has 1 F at 0.95 Å, and 2 F atoms have moved 0.8 to 0.9 Å off their sites. At a charge of −3, it has 1 F at 0.97 Å, and 2 F atoms have moved 1.3 to 1.5 Å off their sites.", "At a charge of −3 at least one starting structure didn't settle, or rearranged the whole cell, and is left out. In r²SCAN+rVV10 the lowest state at a charge of −1 came from the proton's own structure, and lies 0.45 eV below the best from the other starting structures.", "HSE06 often makes so wide a gap too narrow, by a few tenths of an eV or, in the widest, by over 2 eV, so levels may lie further from one edge or both than is given, and one just inside the true gap may be missed.", "The remaining notes are on the crystal's structure and ground state.", "The crystal's relaxation moved far from the starting structure."]}, "run_times": {"this_property": ["Our DFT code, r²SCAN single point (15 atoms, 48 k-points): 12 s on 4 vCPUs (AMD EPYC).", "Our DFT code, r²SCAN single point (15 atoms, 216 k-points): 10 s on 16 vCPUs (AMD EPYC).", "Our DFT code, r²SCAN single point with band energies (15 atoms, 48 k-points, bands at 175 k-points): 14 s on 16 vCPUs (AMD EPYC).", "Our DFT code, r²SCAN single point with band energies (15 atoms, 48 k-points, bands at 15 k-points): 13 s on 4 vCPUs (AMD EPYC).", "Our DFT code, HSE06 single point with band energies (15 atoms, 32 k-points, bands at 3 k-points): 63 s on 16 vCPUs (AMD EPYC).", "Our DFT code, r²SCAN single point with band energies (15 atoms, 96 k-points, bands at 4 k-points): 14 s on 4 vCPUs (AMD EPYC).", "Our DFT code, r²SCAN DFPT Γ-point phonons, permittivity and Born charges with their ground state (15 atoms, 48 k-points, further k-points of its own for the field's response): 33 s on 16 vCPUs (Intel Xeon).", "pydefect, finite-size charge corrections, 25 runs: 2 to 3 s each on 4 vCPUs, summing to 53 s.", "Its runs, timed or not, include those on the perfect crystal, and the semilocal search for the defect's structures."]}}